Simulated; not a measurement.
{"formula": "Co2RhIrSe8", "space_group": "P2/m", "property": "magnetic ground state among collinear orders", "method": {"name": "r²SCAN", "program": "dft", "known_error": "On metals of V to Ni other than oxides and halides in our tests, it told rightly whether a magnet has a net moment or is an antiferromagnet in 82 of 96, made strong magnets' net moments 14% too large on average, and gave moments to 13 of 22 that have no magnetic order. Its competing phases and elements may have used any of our builds. Put on one zero, their energies agreed within 0.13 meV per atom in nine of ten, but about one magnetic run in fifty ended in another state."}, "notes": ["The moments are spins alone, and a site's is that within a sphere whose radius is about 0.4 of its atom's shortest bond.", "The values with spin–orbit coupling rest on a further run, with no atom moved and the spins started along c. All the others leave it out.", "The polarisation is averaged over about 0.1 eV.", "Moments that are too large can reverse the polarisation's sign, as they do in iron.", "In our tests r²SCAN made most magnetic metals' net moments too large, a few by over half. A weak moment can be several times too large, and even a large one may not be real.", "Without a U, r²SCAN can turn an insulating sulfide or selenide with moments into a metal, as r²SCAN did GaV₄S₈ in our tests, though most such metals had no gap in HSE06 either."], "caution": "Some of these results are doubtful; see the notes after them.", "structure": {"cell": {"a": 4.917, "b": 7.532, "c": 6.005, "beta": 90.08}, "sites": [["Co", "2i", 0, 0.2506, 0], ["Rh", "1g", 0.5, 0, 0.5], ["Ir", "1h", 0.5, 0.5, 0.5], ["Se", "2m", 0.2945, 0, 0.8814], ["Se", "2n", 0.2938, 0.5, 0.8803], ["Se", "4o", 0.2037, 0.2506, 0.3725]], "relaxed_in": "r²SCAN", "starting_structure": "a calculated one from the Alexandria database"}, "values": {"magnetic_order": "ferromagnetic", "kind_of_order_is_decided_in_this_method": false, "net_moment_μB_per_formula_unit": 3.59, "magnetisation_T": 0.19, "site_moments_μB": {"Co": 1.64, "Rh": 0.12, "Ir": 0.07}, "spin_polarisation_at_fermi_level_percent": 13, "with_spin_orbit": {"sizes_of_spin_moments_μB": {"Co": 1.63}, "net_spin_moment_μB_per_formula_unit": 3.49}, "without_it_on_the_same_k_points": {"sizes_of_spin_moments_μB": {"Co": 1.63}, "net_spin_moment_μB_per_formula_unit": 3.5}, "list_of_orders": [{"order": "parallel spins", "energy_meV_per_magnetic_atom": 0}, {"order": "spins opposed in none of the Co–Co pairs at 3.76 Å, none at 3.77 Å and half at 6.00 Å", "energy_meV_per_magnetic_atom": 5.4}, {"order": "spins opposed in none of the Co–Co pairs at 3.76 Å, none at 3.77 Å and all at 6.00 Å", "energy_meV_per_magnetic_atom": 6.5}, {"order": "spins opposed in all of the Co–Co pairs at 3.76 Å, all at 3.77 Å and none at 6.00 Å", "energy_meV_per_magnetic_atom": 8.7}]}, "ground_state": {"method": "r²SCAN", "program": "dft", "energy_above_hull_meV_per_atom": 26}, "notes_on_the_results": {"notes": ["By their coarse meshes of k-points, the list's energies can be several meV off.", "The magnetic order is undecided, since the lowest states are too close to rank with confidence. One of them has opposed spins and no net moment, and the values are for another.", "This is the lowest state found from 23 collinear starts. The list's distances and energies, per Co, are from rougher runs with fewer k-points, on the structure relaxed from parallel spins. With the full k-points, and relaxed only where that promised a gain, the best other state of short period (spins opposed in none of the pairs at 3.76 Å, none at 3.77 Å and all at 6.00 Å) lies 5.1 meV per Co higher. An order that turns over less often, as with two layers up and two down, or unevenly, as with one spin in four, lies closer to parallel spins, at +3.6 meV per Co with the full k-points, but isn't counted as the best other state. The list leaves out further states, from +17.3 up.", "It isn't a half-metal: the minority spin has a gap of 0.64 eV, but the Fermi level lies 0.14 eV above it."]}}